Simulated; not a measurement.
{"formula": "In3AlAs4", "space_group": "P-43m", "property": "a dopant's or impurity's charge states, levels and formation energy", "of": {"defect": "interstitial Zn"}, "series": ["Guests between the atoms in In3AlAs4 (P-43m)", "Zn between the atoms in different crystals"], "results": {"r²SCAN+rVV10": {"method": {"name": "r²SCAN+rVV10 supercell at one k-point, searched from several starting structures in PBEsol, corrected for its size, and set against HSE06's band edges, with the energies of the states that are stable or nearly so from a larger supercell of 96 atoms at four k-points", "program": "VASP 6.6.1 for the supercells and the alignment of the band edges, and our DFT code for the host's permittivities, gap in HSE06 and competing phases, with our own scripts for the search, the relaxations and the size correction", "known_error": "As it's run here, against 10 measured levels of interstitials (all in Si or Ge), this method was 0.08 eV off on average, or 7% of the gap (18% at worst), where guessing mid-gap is 27% off. Any that it didn't find in the gap (2) count as at its edge. That passed our mark. The tests of the method as it's run here weren't blind: the calculation, and our rules for which values count, were refined after results on those cases had been seen, though nothing was fitted to them. Formation energies were checked only for 8 interstitial 3d metals in Si, and were 0.43 eV (16%) from measured ones on average, and mostly too low.", "formation_energies": "They are VASP's, all lowered by 0.06 eV, which is our DFT code's difference from it on single points at a charge of +2, each with its own elements. That is because VASP's PAW files here are lighter."}, "values": {"host_band_gap_in_HSE06_eV": 1.04, "stable_charges": [2, 1, 0], "further_charges_may_be_stable": true, "transition_levels": [{"charges": "+2/+1", "rests_on": "a hydrogen-like model with r²SCAN's band mass", "above_valence_band_eV": 1.01, "below_conduction_band_eV": 0.02, "kind": "shallow donor"}, {"charges": "+1/0", "rests_on": "a hydrogen-like model with r²SCAN's band mass", "above_valence_band_eV": 1.03, "below_conduction_band_eV": 0.0, "kind": "shallow donor"}], "formation_energy_with_fermi_level_at_valence_band_top_eV": {"+2": 0.03, "+1": 1.04, "0": 2.07}, "formation_energy_with_fermi_level_in_mid_gap_eV": 1.06, "growth_for_these_energies": {"favours_the_defect": "most", "chemical_potentials_from_elements_at_0_K_eV": {"Zn": 0.0}, "in_equilibrium_with": ["elemental Zn"]}}, "bader_charges": {"method": "Bader's partition of r²SCAN+rVV10's density in our DFT code, on VASP's structures and spins, in units of e. They are usually much smaller than formal charges.", "by_the_cell's_charge": {"+2": {"guest": 0.62, "nearest_neighbours": [{"element": "In", "count": 2, "mean_charge": 0.86, "in_the_perfect_crystal": 0.84}, {"element": "Al", "count": 2, "mean_charge": 2.08, "in_the_perfect_crystal": 2.08}, {"element": "As", "count": 4, "mean_charge": -1.18, "in_the_perfect_crystal": -1.15}]}}}, "second_code": {"method": "Our DFT code repeated the stable states in r²SCAN+rVV10 as single points on VASP's structures and spins, with its own PAW files and its own energies of the elements. It then searched each for a lower electronic state, with the spin free and the atoms held. The structures, the band edges, any change in a larger supercell and any hydrogen-like estimate are taken from the first calculation, so those aren't checked.", "formation_energy_from_the_elements_in_mid_gap": {"VASP_eV": 1.12, "dft_eV": 1.06, "difference_as_percent": -5.0}, "search_by_charge": {"+2": "It found no state more than 0.05 eV lower."}}}, "HSE06": {"method": {"name": "HSE06 supercell at one k-point, with the atoms relaxed from where r²SCAN+rVV10 left them after a search in PBEsol, and corrected for its size, with r²SCAN+rVV10's changes of energy in a larger supercell of 96 atoms at four k-points", "program": "Our DFT code, after the semilocal runs in VASP 6.6.1, with our own scripts for the search, the relaxations and the size correction", "known_error": "As it's run here, against 9 measured levels of interstitials (all in Si or Ge), this method was 0.13 eV off on average, or 12% of the gap (28% at worst), where guessing mid-gap is 26% off. Any that it didn't find in the gap (2) count as at its edge. That missed our pass mark, since it lacked over a fifth of the levels. It gave no value for 1 more. The tests of the method as it's run here weren't blind: the calculation, and our rules for which values count, were refined after results on those cases had been seen, though nothing was fitted to them."}, "values": {"host_band_gap_eV": 1.04, "stable_charges": [2, 1, 0], "further_charges_may_be_stable": true, "transition_levels": [{"charges": "+2/+1", "rests_on": "a hydrogen-like model with r²SCAN's band mass", "above_valence_band_eV": 1.02, "below_conduction_band_eV": 0.02, "kind": "shallow donor"}, {"charges": "+1/0", "rests_on": "a hydrogen-like model with r²SCAN's band mass", "above_valence_band_eV": 1.04, "below_conduction_band_eV": 0.0, "kind": "shallow donor"}]}}, "DD-RSH-CAM": {"method": {"name": "DD-RSH-CAM supercell at one k-point, with the atoms relaxed from where r²SCAN+rVV10 left them after a search in PBEsol, and corrected for its size, with r²SCAN+rVV10's changes of energy in a larger supercell of 96 atoms at four k-points", "program": "Our DFT code, after the semilocal runs in VASP 6.6.1, with our own scripts for the search, the relaxations and the size correction", "known_error": "As it's run here, against 9 measured levels of interstitials (all in Si or Ge), this method was 0.23 eV off on average, or 20% of the gap (54% at worst), and mostly too high, where guessing mid-gap is 26% off. Any that it didn't find in the gap (2) count as at its edge. That missed our pass mark, since it lacked over a fifth of the levels. It gave no value for 1 more. The tests of the method as it's run here weren't blind: the calculation, and our rules for which values count, were refined after results on those cases had been seen, though nothing was fitted to them."}, "values": {"host_band_gap_eV": 1.15, "stable_charges": [2, 1, 0], "further_charges_may_be_stable": true, "transition_levels": [{"charges": "+2/+1", "rests_on": "a hydrogen-like model with r²SCAN's band mass", "above_valence_band_eV": 1.13, "below_conduction_band_eV": 0.02, "kind": "shallow donor"}, {"charges": "+1/0", "rests_on": "a hydrogen-like model with r²SCAN's band mass", "above_valence_band_eV": 1.15, "below_conduction_band_eV": 0.0, "kind": "shallow donor"}]}}}, "agreement": "The functionals r²SCAN+rVV10, HSE06 and DD-RSH-CAM agree that this defect can turn positive (a donor level), and that it is stable at a charge of +2, +1 and 0. A level counts here however deep it is, and needn't dope the crystal. Further charges may be stable in each. Of the levels that can be compared, (+2/+1) differs most: r²SCAN+rVV10, HSE06 and DD-RSH-CAM make it shallow by the same hydrogen-like model, and differ by 1% of the gap. These results aren't independent: the hybrids start from r²SCAN+rVV10's structures and spins, or from each other's, and try no other charge, and r²SCAN+rVV10 takes HSE06's band edges.", "formation_energy_from_the_elements_in_mid_gap": {"about": "The guest comes from its element at 0 K, and any atom that it replaces returns to its own, so no compound limits their chemical potentials. The Fermi level is in the middle of HSE06's gap, and each method has its own lowest charge there. The elements have r²SCAN's structures and magnetic orders in each method, but for weak moments and moves worth under 0.05 eV, and any change that r²SCAN found in a larger supercell is added in each. Unless it's noted otherwise, the r²SCAN and rev-vdW-DF2 values are VASP's, shifted by our DFT code's difference from it on single points in r²SCAN. The HSE06 value comes from the same code and supercells as its levels, with no dispersion forces. The rev-vdW-DF2 value comes from single points in VASP on r²SCAN's structures and spins, at each charge within 0.5 eV of the lowest in r²SCAN. HSE06's and rev-vdW-DF2's formation energies haven't been checked against measurements.", "r²SCAN+rVV10": {"program": "VASP, shifted towards our DFT code", "charge": 2, "energy_eV": 1.06}, "HSE06": {"program": "our DFT code", "charge": 2, "energy_eV": 0.98, "by_charge_with_fermi_level_at_valence_band_top_eV": {"+2": -0.06}}, "rev-vdW-DF2": {"program": "VASP, shifted towards our DFT code", "charge": 2, "energy_eV": 1.08}, "agreement": {"on_the_sign": "they agree", "spread_eV": 0.1, "spread_as_percent_of_the_mean_size": 10}}, "explaining_quantities": {"about": "These are for the first supercell, and the charges that came out stable, except those whose energy is only an estimate. Each functional relaxes from the last one's structure, and stops once it's predicted to gain under 8 meV more (16 in r²SCAN, after its first step), so distances may be a few hundredths of an Å off its own minimum, or still the last one's. One k-point can split bonds that should be equal, by as much as 6% for a soft centre in a narrow gap, and so a splitting of that size doesn't show a real distortion. A guest's move off its site may be false too. Orbitals are Kohn–Sham ones at the supercell's one k-point, which misses the band edges, and count from that functional's own valence-band top with no correction for the cell's charge, so they aren't transition levels. The nearest atoms needn't all be bonded.", "host_band_edges_on_r²SCAN+rVV10's_structure_with_the_mean_potentials_aligned": {"r²SCAN+rVV10": {"valence_band_top_eV": 0.0, "conduction_band_bottom_eV": 0.74}, "HSE06": {"valence_band_top_eV": -0.17, "conduction_band_bottom_eV": 0.87}}, "host_static_permittivity_in_r²SCAN_principal_values": [13.6, 13.6, 13.6], "r²SCAN+rVV10": {"moments_and_shares": "within VASP's atomic spheres", "by_charge": {"+2": {"no_atom_moved_in_this_functional": true, "nearest_atoms_Å": {"As": [2.54, 2.55, 2.56, 2.56], "Al": [3.04, 3.08], "In": [3.09, 3.1, 3.11, 3.11]}, "largest_move_of_a_host_atom_Å": 0.12, "the_cell's_moment_μB": 0, "highest_filled_orbital": {"eV": -0.56, "percent_on_the_guest": 0}, "lowest_empty_orbital": {"eV": 1.21, "percent_on_the_guest": 24}}}}, "HSE06": {"moments_and_shares": "Hirshfeld's and Voronoi's, in our DFT code", "by_charge": {"+2": {"nearest_atoms_Å": {"As": [2.55, 2.55, 2.56, 2.56], "Al": [3.05, 3.08], "In": [3.09, 3.1, 3.11, 3.11]}, "largest_move_of_a_host_atom_Å": 0.12, "the_cell's_moment_μB": 0, "highest_filled_orbital": {"eV": -0.6, "percent_on_the_guest": 1}, "lowest_empty_orbital": {"eV": 1.59, "percent_on_the_guest": 18}}}}, "DD-RSH-CAM": {"moments_and_shares": "Hirshfeld's and Voronoi's, in our DFT code", "by_charge": {"+2": {"nearest_atoms_Å": {"As": [2.55, 2.56, 2.57, 2.57], "Al": [3.05, 3.08], "In": [3.1, 3.11, 3.11, 3.12]}, "largest_move_of_a_host_atom_Å": 0.13, "the_cell's_moment_μB": 0, "highest_filled_orbital": {"eV": -0.59, "percent_on_the_guest": 0}, "lowest_empty_orbital": {"eV": 1.71, "percent_on_the_guest": 18}}}}}, "structure": {"host": {"relaxed_in": "r²SCAN+rVV10", "relaxed_by": "our DFT code", "cell": {"a": 5.973}, "sites": [["In", "3c", 0, 0.5, 0.5], ["Al", "1a", 0, 0, 0], ["As", "4e", 0.2392, 0.2392, 0.2392]], "starting_structure": "an ordered model of a disordered alloy, made by putting other elements into a structure from the Materials Project or the Crystallography Open Database and relaxing it with the learned potential PET-OMat"}, "defect_in_r²SCAN+rVV10": {"supercell_vectors_Å": [[-5.973, -5.973, 5.973], [-5.973, 5.973, 5.973], [-5.973, 0.0, -11.945]], "the_16_nearest_atoms_from_the_guest_by_charge_Å": {"+2": [["As", -1.55, 1.42, 1.43], ["As", -1.54, -1.44, -1.44], ["As", 1.58, 1.41, -1.44], ["As", 1.57, -1.44, 1.42], ["Al", -3.04, 0.0, -0.01], ["Al", 3.08, 0.0, 0.0], ["In", 0.02, 3.09, -0.01], ["In", 0.01, -0.02, 3.1], ["In", 0.02, -3.11, -0.01], ["In", 0.03, -0.02, -3.11], ["As", -4.41, 1.42, -1.46], ["As", -4.44, -1.44, 1.42], ["As", 4.46, 1.42, 1.45], ["As", 4.48, -1.44, -1.43], ["As", -1.56, 4.55, -1.47], ["As", 1.6, 4.54, 1.45]]}}}, "notes": {"on all the methods": ["Charges from +2 to 0 were calculated, in a supercell of 48 atoms whose images lie 10.3 Å apart. There, at one mean-value k-point, away from Γ, VASP relaxed 53 defect structures with PBEsol, and then, with r²SCAN+rVV10, the best at each charge that the defect held. A relaxation stops, often at its first step in the second functional, once it is predicted to gain under 4 meV more in the first or 8 meV in the second (16 after its first step), and that gain is counted. One that runs out of steps may have up to 50 meV left. The size correction (after Kumagai and Oba) uses a static permittivity of 13.6. Of the structures in PBEsol, 36 began from random places, at charges of +2, +1 and 0. Where PBEsol left other forms near the best there, the lowest few were relaxed in r²SCAN+rVV10 too. Last, four in PBEsol began from the best structure of a nearby charge. That stage found no clearly lower state that is counted.", "No run was made at a negative charge, since the search stops where PBEsol shows no level of the defect's own for more electrons, so such a state isn't ruled out.", "Only its likeliest places and some random ones were calculated, so a lower one may have been missed.", "A guest that takes a host atom's site, and leaves that atom between the others, can count as this defect too, but the search often misses such forms. The values aren't compared with those of the two as separate defects, which may cost less.", "Only the nearest neighbours are listed, so longer bonds may be left out.", "Every value leaves out spin–orbit coupling, which in r²SCAN+rVV10 narrows the host's gap by 0.10 eV (14%).", "The host was relaxed with its symmetry kept. On a coarser k-mesh that both codes took, VASP's gap with the supercell's PAW files differs from our DFT code's in HSE06 by −0.013 eV (−1.3%), and in DD-RSH-CAM by −0.074 eV (−6.4%). The conduction-band bottom is set by our DFT code's gap, so depths below it from VASP's cells would change by as much against VASP's own.", "DD-RSH-CAM's share of exact exchange comes from the electronic permittivity in r²SCAN, and wasn't made self-consistent. Fitted to the screening in the random-phase approximation on r²SCAN's bands, its inverse range is 1.17 Å⁻¹.", "The search can still miss a lower structure. In 91 settled defects of a random sample, twelve further random starting structures at each charge that they held lowered the least energy at some Fermi level by over 0.1 eV in 11, in r²SCAN's first supercell. The median of those falls was 0.4 eV (17% of the gap), and the largest 1.9 eV. Counting unstable charges too, 27 of 424 states fell by over 0.1 eV. This record's values include no such further random structures.", "To scale any error here, 0.1 eV is 9.6% of this crystal's gap in HSE06. The tests and other runs of ours that the methods' notes cite mostly used earlier builds of the programs."], "on r²SCAN+rVV10": ["Aligned by the mean electrostatic potential, HSE06's valence-band top lies 0.17 eV below r²SCAN+rVV10's, and its conduction-band bottom 0.13 eV above r²SCAN+rVV10's, whose gap is 0.74 eV with the supercell's settings. Unless it is said below, a deep level stays put while those edges move, so its depth changes by that edge's shift.", "With r²SCAN+rVV10, VASP also relaxed the states that are stable or nearly so in a larger supercell, of 96 atoms whose images lie 14.6 Å apart, and corrected them likewise. That changed their energies by −0.03 eV at +2, −0.07 eV at +1 and −0.04 eV at 0. In that cell they and the perfect crystal were last relaxed with four k-points in place of one, which by itself changed their energies by up to 0.07 eV. The results include those changes, while the structures are the first cell's. Any other charge takes the change of the nearest one that was repeated. Counting from the valence-band top, the first cell alone gave (+2/+1) shallow, about 0.022 eV from the conduction-band bottom by a hydrogen-like model; (+1/0) shallow, under 0.01 eV from the conduction-band bottom by a hydrogen-like model.", "The level (+2/+1) is shallow: no deeper state of its electron was found by a search that began in PBEsol, and a hydrogen-like model with a calculated band mass of 0.076 free-electron masses binds it by roughly 0.022 eV. The level (+1/0) is shallow: no deeper state of its electron was found by a search that began in PBEsol, and a hydrogen-like model with a calculated band mass of 0.076 free-electron masses binds it by under 0.01 eV.", "At a charge of +2, it has 4 As at 2.55 Å, 2 Al at 3.04 to 3.08 Å and 2 In at 3.09 Å.", "At a charge of 0 it or the atoms near it can rearrange, but the best such structure that was found misses being stable by 0.29 eV where it comes nearest: it has 4 As at 2.81 to 2.85 Å and 6 In at 2.95 to 3.05 Å.", "The chemical potentials rest on energies at 0 K in r²SCAN+rVV10, by our DFT code, of the elements, the host and any competing phases, each relaxed within its symmetry and searched for lower magnetic states in small cells. Those phases were picked from lists of known and predicted crystals by earlier calculations and learned potentials' estimates, so one may have been missed. Unmeasured cells that seem to be only the host with a little of the guest weren't counted."], "on HSE06": ["Our DFT code then relaxed the perfect cell and three of the defect's structures in HSE06, on the same lattice but without dispersion forces. The perfect cell's atoms hardly moved. The valence-band top and the gap of 1.04 eV are HSE06's by our DFT code for the crystal's own cell, whose atoms were relaxed likewise, but on a k-mesh and with its symmetry kept. That hardly changed the gap.", "At each structure's end our DFT code searched for a lower electronic state, with the net spin free. The atoms were held in that search, so it can miss a state that is lower only once they have moved. For the states that count it found none more than 0.03 eV lower.", "With r²SCAN+rVV10, VASP also relaxed the states that are stable or nearly so in a larger supercell, of 96 atoms whose images lie 14.6 Å apart, and corrected them likewise. That changed their energies by −0.03 eV at +2, −0.07 eV at +1 and −0.04 eV at 0. In that cell they and the perfect crystal were last relaxed with four k-points in place of one, which by itself changed their energies by up to 0.07 eV. HSE06 wasn't run in that cell, and its energies at those charges are given the same changes. Any other charge takes the change of the nearest one that was repeated.", "As the Fermi level rises through the gap, the defect's charge goes from +2 to +1, then 0. (+2/+1) is shallow: no deeper state of its electron was found, and a hydrogen-like model with a calculated band mass of 0.076 free-electron masses binds it by roughly 0.022 eV. (+1/0) is shallow: no deeper state of its electron was found, and a hydrogen-like model with a calculated band mass of 0.076 free-electron masses binds it by under 0.01 eV. No negative state was found to be stable in the gap.", "Counting from the valence-band top, the study from r²SCAN+rVV10's energies, in the same gap, has (+2/+1) shallow, about 0.022 eV from the conduction-band bottom by a hydrogen-like model; (+1/0) shallow, under 0.01 eV from the conduction-band bottom by a hydrogen-like model.", "At a charge of +2, it has 4 As at 2.56 Å, 2 Al at 3.05 to 3.08 Å and 2 In at 3.10 Å.", "At a charge of 0 it can rearrange, but the best such structure that was found misses being stable by 0.43 eV where it comes nearest: it has 4 As at 2.81 to 2.84 Å and 6 In at 2.97 to 3.05 Å.", "The defect's own relaxation in HSE06 gained 0.00 eV at +2, 0.01 eV at +1 and 0.00 eV at 0.", "A shallow level's depth isn't the hybrid's own, since the model takes the mass and permittivity that the study in r²SCAN used."], "on DD-RSH-CAM": ["Our DFT code then relaxed the perfect cell and three of the defect's structures in DD-RSH-CAM, on the same lattice but without dispersion forces. The perfect cell's atoms hardly moved. The valence-band top and the gap of 1.15 eV are DD-RSH-CAM's by our DFT code for the crystal's own cell, whose atoms were relaxed likewise, but on a k-mesh and with its symmetry kept. That hardly changed the gap. DD-RSH-CAM's share of exact exchange falls from 100% at short range to 9% at long range, which is the inverse of the crystal's electronic permittivity, and is half way between at 0.4 Å.", "At each structure's end our DFT code searched for a lower electronic state, with the net spin free. The atoms were held in that search, so it can miss a state that is lower only once they have moved. For the states that count it found none more than 0.03 eV lower.", "With r²SCAN+rVV10, VASP also relaxed the states that are stable or nearly so in a larger supercell, of 96 atoms whose images lie 14.6 Å apart, and corrected them likewise. That changed their energies by −0.03 eV at +2, −0.07 eV at +1 and −0.04 eV at 0. In that cell they and the perfect crystal were last relaxed with four k-points in place of one, which by itself changed their energies by up to 0.07 eV. DD-RSH-CAM wasn't run in that cell, and its energies at those charges are given the same changes. Any other charge takes the change of the nearest one that was repeated.", "As the Fermi level rises through the gap, the defect's charge goes from +2 to +1, then 0. (+2/+1) is shallow: no deeper state of its electron was found, and a hydrogen-like model with a calculated band mass of 0.076 free-electron masses binds it by roughly 0.022 eV. (+1/0) is shallow: no deeper state of its electron was found, and a hydrogen-like model with a calculated band mass of 0.076 free-electron masses binds it by under 0.01 eV. No negative state was found to be stable in the gap.", "Counting from the valence-band top, the study from r²SCAN+rVV10's energies, in HSE06's gap of 1.0 eV, has (+2/+1) shallow, about 0.022 eV from the conduction-band bottom by a hydrogen-like model; (+1/0) shallow, under 0.01 eV from the conduction-band bottom by a hydrogen-like model.", "At a charge of +2, it has 4 As at 2.56 Å, 2 Al at 3.05 to 3.08 Å and 4 In at 3.11 Å.", "At a charge of 0 it can rearrange, but the best such structure that was found misses being stable by 0.33 eV where it comes nearest: it has 4 As at 2.81 to 2.85 Å and 6 In at 2.97 to 3.06 Å.", "The defect's own relaxation in DD-RSH-CAM gained 0.01 eV at +2, 0.01 eV at +1 and 0.01 eV at 0.", "A shallow level's depth isn't the hybrid's own, since the model takes the mass and permittivity that the study in r²SCAN used."]}, "run_times": ["HSE06 single point, with a search for lower states, in our DFT code (48 atoms): 138 s on 8 vCPUs (AMD EPYC).", "HSE06 relaxation, with a search for lower states, in our DFT code, 4 runs (48 to 49 atoms): 60 to 704 s each on 8 vCPUs (AMD EPYC, Intel Xeon).", "HSE06 band edges of the host in our DFT code (8 atoms): 7 s on 16 vCPUs (AMD EPYC).", "HSE06 relaxation of the host's own cell in our DFT code (8 atoms): 22 s on 8 vCPUs (Intel Xeon).", "HSE06 band edges of the host in our DFT code (8 atoms): 18 s on 8 vCPUs (AMD EPYC).", "DD-RSH-CAM single point, with a search for lower states, in our DFT code (48 atoms): 179 s on 8 vCPUs (AMD EPYC).", "DD-RSH-CAM relaxation, with a search for lower states, in our DFT code, 4 runs (48 to 49 atoms): 82 to 383 s each on 8 vCPUs (AMD EPYC).", "DD-RSH-CAM band edges of the host in our DFT code (8 atoms): 8 s on 16 vCPUs (AMD EPYC).", "DD-RSH-CAM relaxation of the host's own cell in our DFT code (8 atoms): 57 s on 8 vCPUs (Intel Xeon).", "DD-RSH-CAM band edges of the host in our DFT code (8 atoms): 63 s on 8 vCPUs (Intel Xeon).", "HSE06 single point of a reference in our DFT code (2 atoms): 15 s on 8 vCPUs (AMD EPYC).", "r²SCAN+rVV10 single point, with a search for lower states, in our DFT code, 2 runs (48 to 49 atoms): 31 to 131 s each on 8 vCPUs (AMD EPYC, Intel Xeon).", "r²SCAN+rVV10 single point of a reference in our DFT code (2 atoms): 4 s on 8 vCPUs (AMD EPYC)."]}